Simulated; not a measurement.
{"formula": "Ba3GaS4Br", "space_group": "Pnma", "property": "electric field gradients and quadrupole couplings", "method": {"name": "r²SCAN+rVV10", "program": "dft", "known_error": "In our tests on 74 crystals, 83 quadrupole couplings of various elements lay typically 10% from the measured ones, and within 25% four times in five, though small ones can be far off."}, "notes": ["The gradients are for atoms at rest. Vzz is the tensor's principal value of largest size. A coupling is the size of eQVzz/h, for the isotope's tabulated quadrupole moment Q (Stone, IAEA, INDC(NDS)-0833, 2021). A site's number counts its element's sites in the structure's order.", "The remaining notes are on the crystal's structure and ground state.", "The gap in r²SCAN+rVV10 is typically 20 to 30% too narrow, by our tests."], "caution": "Some of these results are doubtful; see the notes after them.", "values": {"sites": {"Ba1": {"Vzz_1e21_V_per_m2": 4.7, "asymmetry": 0.16, "isotope": "137Ba", "quadrupole_coupling_size_MHz": 26.8, "highest_NQR_line_MHz": 13.5}, "Ba2": {"Vzz_1e21_V_per_m2": 5.39, "asymmetry": 0.41, "isotope": "137Ba", "quadrupole_coupling_size_MHz": 30.8, "highest_NQR_line_MHz": 15.8}, "Ga": {"Vzz_1e21_V_per_m2": -2.79, "asymmetry": 0.2, "isotope": "69Ga", "quadrupole_coupling_size_MHz": 11.5, "highest_NQR_line_MHz": 5.81}, "S1": {"Vzz_1e21_V_per_m2": 6.06, "asymmetry": 0.07, "isotope": "33S", "quadrupole_coupling_size_MHz": 10.2, "highest_NQR_line_MHz": 5.09}, "S2": {"Vzz_1e21_V_per_m2": 7.21, "asymmetry": 0.02, "isotope": "33S", "quadrupole_coupling_size_MHz": 12.1, "highest_NQR_line_MHz": 6.05}, "S3": {"Vzz_1e21_V_per_m2": 7.5, "asymmetry": 0.16, "isotope": "33S", "quadrupole_coupling_size_MHz": 12.6, "highest_NQR_line_MHz": 6.32}, "Br": {"Vzz_1e21_V_per_m2": 4.41, "asymmetry": 0.86, "Vzz_axis": "along b", "isotope": "79Br", "quadrupole_coupling_size_MHz": 32.9, "highest_NQR_line_MHz": 18.4}}}, "structure": {"cell": {"a": 12.38, "b": 9.638, "c": 8.455}, "sites": [["Ba", "4c", 0.0244, 0.25, 0.0845], ["Ba", "8d", 0.164, 0.0198, 0.5864], ["Ga", "4c", 0.3936, 0.25, 0.8093], ["S", "4c", 0.2136, 0.25, 0.8593], ["S", "4c", 0.4925, 0.25, 0.0355], ["S", "8d", 0.0724, 0.549, 0.1869], ["Br", "4c", 0.267, 0.25, 0.3293]], "relaxed_in": "r²SCAN+rVV10", "starting_structure": "a measured one from the Crystallography Open Database"}, "ground_state": {"method": "r²SCAN+rVV10", "program": "dft", "energy_above_hull_meV_per_atom": 0, "magnetic_order": "none"}, "notes_on_the_results": {"notes": ["By Löwdin's projections, Br's p orbital along the axis of Vzz holds 1.78 electrons, and the two across it 1.80 each on average. These counts move charge from anions to cations, so they compare only between sites with like neighbours, and to about 0.03 electron. In our tests an imbalance of under 0.2 electron followed the gradient poorly.", "Where the asymmetry is near 1, Vzz's sign and axis say little."]}, "run_times": {"this_property": ["r²SCAN+rVV10 single point with electric field gradients (36 atoms, 54 k-points): 28 s on 16 vCPUs (AMD EPYC).", "r²SCAN+rVV10 single point (36 atoms, 54 k-points): 39 s on 16 vCPUs (AMD EPYC).", "Together these used 18 vCPU-minutes."]}}